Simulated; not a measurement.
{"formula": "Na2Cu2ZrS4", "space_group": "C2/m", "property": "band gap under pressure", "method": {"name": "r²SCAN, from cells of slightly less and more volume with the shape and atoms relaxed, at 0 K", "program": "dft", "known_error": "In our tests of r²SCAN on nine mostly stiff crystals without moments, the gap's dE/d ln V was on average 1.0 eV from the measured one and its dE/dP 7 meV per GPa, though a soft crystal's error per GPa can be many times that."}, "notes": ["The remaining notes are on the crystal's structure and ground state.", "r²SCAN puts Cu's and Ag's filled d levels too high, so such a compound's gap is typically 0.6 to 1.1 eV too narrow, and can close."], "structure": {"cell": {"a": 13.676, "b": 3.728, "c": 7.068, "beta": 112.45}, "sites": [["Na", "4i", 0.138, 0, 0.5591], ["Cu", "4i", 0.32, 0, 0.0116], ["Zr", "2a", 0, 0, 0], ["S", "4i", 0.2045, 0, 0.2008], ["S", "4i", 0.4891, 0, 0.2469]], "relaxed_in": "r²SCAN", "starting_structure": "a calculated one from the Materials Project"}, "values": {"gap_slope_with_pressure_meV_per_GPa": -35.7, "gap_slope_with_log_volume_eV": 1.87, "least_direct_gap_slope_with_log_volume_eV": 1.87, "hydrostatic_bulk_modulus_GPa": 52.6}, "ground_state": {"method": "r²SCAN", "program": "dft", "energy_above_hull_meV_per_atom": 1, "band_gap_eV": 0.11, "magnetic_order": "none"}, "notes_on_the_results": {"notes": ["With 1% less and more volume (steps of 0.01 in ln V), and the shape and atoms relaxed, the pressure changes by +0.54 and −0.51 GPa, which is a bulk modulus of 52.6 GPa. Each 1% of volume changes a by 0.28%, b by 0.26% and c by 0.49%, and the angles too.", "The r²SCAN gap changes by −19 meV when squeezed and by +18 meV when stretched, so dE/d ln V is 1.87 eV and dE/dP is −35.7 meV per GPa.", "The gap stays direct, so the least direct gap has nearly the same slope."]}, "run_times": {"this_property": ["r²SCAN relaxation in a fixed cell, 7 runs (9 atoms, 240 k-points): from 9 s (1 step) to 23 s (5 steps) on 16 vCPUs (AMD EPYC), summing to 1.7 min.", "r²SCAN single point with band energies, 3 runs (9 atoms): from 10 s (144 k-points, bands at 214 k-points) to 14 s (240 k-points, bands at 424 k-points) on 16 vCPUs (AMD EPYC), summing to 37 s.", "Together these used 37 vCPU-minutes."]}}